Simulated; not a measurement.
{"formula": "Sc3SiN", "space_group": "P4/mbm", "property": "optical response and colour of a metal", "method": {"name": "r²SCAN", "program": "dft", "known_error": "In our tests on 21 metals, its reflectance near 633 nm missed the measured one by 4 percentage points in the median, but by 19 to 28 in copper, TiN and AuAl₂, and in an earlier test by 38 in VN."}, "notes": ["The spectrum is that of independent particles, without local fields or spin–orbit coupling. The free electrons' damping isn't calculated, but taken as 0.1 eV. The transitions between bands are smeared by 0.1 eV, and their lifetimes, which would smooth peaks and dips, are left out.", "A reflectance is a flat surface's at normal incidence, and the colour is that of its mirror reflection in daylight. They and ε are means over polarisations. The film is free-standing and has that mean ε, and the sunlight is AM1.5G. The sphere is far smaller than the wavelength, and a value for a range is a mean over photon energy. The dip is the lowest clear local minimum from 390 to 750 nm, and its place is only rough.", "These are the figures of the magnetic order that is given, and can change much with that order. The plasma energy and colour can be far off if the moments are false.", "The lowest plasmon is taken as the first energy at which ε₁ rises through zero with an ε₂ under 2, or under 5 if that zero is sharp. The strongest peak of energy loss can lie far higher. Over 8 eV ε₁ often grazes zero, so the plasmon can be many eV wide, and another zero could have counted. Its energy hasn't been tested against measurement."], "caution": "The crystal's structure or ground state is in some doubt; see the notes after the results.", "structure": {"cell": {"a": 6.074, "c": 4.424}, "sites": [["Sc", "2a", 0, 0, 0], ["Sc", "4h", 0.2018, 0.7018, 0.5], ["Si", "2d", 0, 0.5, 0], ["N", "2b", 0, 0, 0.5]], "relaxed_in": "r²SCAN", "starting_structure": "a calculated one, made by putting other elements into a structure from the Materials Project or the Crystallography Open Database and relaxing it with the learned potential PET-OMat"}, "values": {"unscreened_plasma_energy_of_free_electrons_eV": 3.07, "polarisation_of_plasmon_and_onset": "none, as they are those of the mean ε", "lowest_plasmon_eV": 15.06, "interband_onset_eV": null, "reflectance_percent": {"450 nm": 38, "550 nm": 38, "633 nm": 38, "650 nm": 39}, "permittivity_at_633_nm": {"ε1": 4.7, "ε2": 11}, "dip_in_reflectance": {"wavelength_nm": 480, "reflectance_percent": 36}, "interband_ε2": {"0.5 eV": 21, "0.75 eV": 17, "1 eV": 20, "1.25 eV": 16, "1.5 eV": 12, "2 eV": 10, "3 eV": 12, "5 eV": 8.2}, "colour_CIELAB": {"L*": 68, "a*": 0, "b*": -1, "C*": 1}, "sunlight_absorbed_by_an_opaque_piece_percent": 56, "daylight_through_a_10_nm_film_percent": 38, "width_of_hyperbolic_range_eV": 0.0, "absorption_of_a_small_sphere_in_water_um2_per_um3": {"400 to 700 nm": 14, "700 to 1350 nm": 8.0}, "mean_interband_ε2_from_800_to_2500_nm": 17}, "ground_state": {"method": "r²SCAN", "program": "dft", "energy_above_hull_meV_per_atom": 66, "magnetic_order": "ferromagnetic"}, "notes_on_the_results": {"notes": ["The free electrons' plasma energy is 3.07 eV (3.0 across c and 3.1 along c). The mean ε₁ first rises through zero at 0.73 eV, but with an ε₂ of 19 that is too damped to count as a plasmon. The lowest zero that is sharp, or has little loss, is the plasmon at 15.06 eV.", "Up to 8 eV, the mean ε₂ of the transitions between bands has local peaks of 21 at 1.1 eV and 14 at 3.4 eV. It is already over 1 at 0.3 eV, the lowest energy that is looked at, so no onset is given. A clear window, in which it stays under 1 just above the plasmon, is looked for only where the plasmon lies under 5 eV.", "At 633 nm, depending on the polarisation, it reflects 37% across c and 40% along c, a contrast of 4 points by the unrounded values.", "The absorption of a small sphere of it in water has no strong, clear peak between 0.5 and 5 eV, but rises to 59 μm² per μm³ by 5 eV. The sphere's plasmon needs ε₁ near −3.5 and a small ε₂.", "From 4.23 eV to 5.17 eV, ε₁ is negative for one polarisation and positive for another, and that is the widest of several such stretches. But to count as hyperbolic it has to be larger in size than ε₂ in both, and no such range is 0.05 eV wide. Within that stretch it comes nearest at 4.96 eV, where ε is −1.8 + 7.5i across c and 1.8 + 9.4i along c.", "The remaining notes are on the crystal's structure and ground state.", "DFT often gives a metal weak moments that the real one lacks, so this one's may not be real."]}, "run_times": {"this_property": ["r²SCAN single point with independent-particle optics (10 atoms, 512 k-points, 80 empty bands, spin-polarised): 15 min on 4 vCPUs (AMD EPYC)."]}}